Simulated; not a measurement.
{"formula": "Li3ErSc2Se6", "space_group": "C2/m", "property": "band gap", "method": {"name": "HSE06, without phonons or spin–orbit coupling", "program": "our DFT code", "known_error": "In our tests on six semiconductors with 4f electrons in the core, HSE06's gap was narrower than the measured one, mostly an edge of absorption, by 0.35 eV on average and by up to 0.6."}, "notes": ["HSE06's band edges were sought on its k-mesh, at points where the ground state's bands lie at or near their edges, and where its own levels pointed to a narrower gap. So a place that symmetry doesn't fix is usually taken from those bands, and is only rough.", "Real 4f levels can lie within the gap, and absorb light below it.", "Coordinates of k are in the reciprocal axes of the conventional cell.", "The remaining notes are on the crystal's structure and ground state.", "Er is calculated as trivalent, with its 4f electrons held in the core, so their moment and levels are left out. Its PAW file is pslibrary's, regenerated with an added f projector that was set by agreement with VASP."], "structure": {"cell": {"a": 6.78, "b": 11.745, "c": 6.81, "beta": 109.38}, "sites": [["Li", "2a", 0, 0, 0], ["Li", "4g", 0, 0.3327, 0], ["Er", "2d", 0, 0.5, 0.5], ["Sc", "4h", 0, 0.1667, 0.5], ["Se", "4i", 0.2384, 0, 0.7447], ["Se", "8j", 0.2472, 0.1716, 0.2566]], "relaxed_in": "r²SCAN", "starting_structure": "a calculated one from the Alexandria database"}, "values": {"band_gap_eV": 2.16, "gap_type": "indirect", "valence_top_at": "Γ", "conduction_bottom_at": "zone-boundary point k = (0, 1, 0)", "least_direct_gap_eV": 2.77, "least_direct_gap_at": "near k = (0, 0.75, 0)"}, "ground_state": {"method": "r²SCAN", "program": "our DFT code", "energy_above_hull_meV_per_atom": 4, "band_gap_eV": 1.65, "magnetic_order_without_4f_moments": "none"}, "run_times": {"this_property": ["Our DFT code, HSE06 single point with band energies (12 atoms, 36 k-points, bands at 4 k-points): 52 s on 16 vCPUs (AMD EPYC)."]}}